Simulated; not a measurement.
{"formula": "Y6MnSn2", "space_group": "P-62m", "property": "plasma frequency and Fermi velocity", "method": {"name": "r²SCAN", "program": "The DFT code and BoltzTraP2 26.3.1", "known_error": "In our tests on 28 metals, its plasma frequencies missed the measured ones by 13% in the median and were mostly too high, most of all in the magnets Fe and FeSn, at 1.7 and 2.6 times the measured."}, "notes": ["BoltzTraP2 interpolated the bands from 80 irreducible k-points. The sums over the Fermi surface are at 300 K, without spin–orbit coupling. The plasma frequency is Drude's, unscreened. All electrons are taken to have one mean free path λ, which isn't calculated. Correlations that make electrons heavier are left out.", "These are the figures of the magnetic order that is given, and can change much with that order.", "The remaining notes are on the crystal's structure and ground state.", "r²SCAN can give a metal moments that are too large, or that the real one lacks, and can choose the wrong order."], "values": {"plasma_frequency_eV": 1.65, "rms_fermi_velocity_1e5_m_per_s": 2.24, "resistivity_times_mean_free_path_1e-16_ohm_m2": 43.9, "lowest_plasma_frequency_eV": 1.14, "highest_plasma_frequency_eV": 2.35, "resistivity_times_mean_free_path_along_best_axis_1e-16_ohm_m2": 22.9, "resistivity_times_mean_free_path_along_worst_axis_1e-16_ohm_m2": 80.8, "spin_polarisation_of_current_percent": 35}, "structure": {"cell": {"a": 8.294, "c": 4.327}, "sites": [["Y", "3f", 0.407, 0, 0], ["Y", "3g", 0.7523, 0, 0.5], ["Mn", "1a", 0, 0, 0], ["Sn", "2d", "1/3", "2/3", 0.5]], "relaxed_in": "r²SCAN", "starting_structure": "a calculated one from the Alexandria database"}, "ground_state": {"method": "r²SCAN", "program": "dft", "energy_above_hull_meV_per_atom": 15, "magnetic_order": "ferrimagnetic"}, "notes_on_the_results": {"notes": ["The plasma frequency is 1.14 eV in the ab plane and 2.35 along c, with a root mean square of 1.65.", "The resistivity times λ is 80.8 × 10⁻¹⁶ Ω m² in the ab plane and 22.9 along c, with a harmonic mean of 43.9.", "The mean plasma frequency is 0.94 eV for the spin of the positive moments and 1.35 eV for the spin of the negative moments, which add in squares. In these sums the two spins have 0.09 and 0.50 states per eV and atom, with root-mean-square velocities of 3.28 and 2.00 × 10⁵ m/s. With one relaxation time, the current's spin polarisation is 35%, in favour of the spin of the negative moments."]}, "run_times": {"this_property": ["r²SCAN single point with band energies, 3 runs (9 atoms, 432 k-points, spin-polarised): from 31 s (bands at 80 k-points) to 44 s (bands at 320 k-points) on 16 vCPUs, summing to 1.8 min.", "BoltzTraP2, band interpolation and Boltzmann transport, 2 runs (9 atoms, 11 bands): 5 s (42 irreducible k-points) and 5 s (80 irreducible k-points) on 4 vCPUs (AMD EPYC).", "Together these used 29 vCPU-minutes."]}}